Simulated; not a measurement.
{"formula": "In7GaO12", "space_group": "C2/c", "property": "point defect", "of": {"defect": "F on O's site", "site": ["O", "8f", 0.1269, 0.3665, 0.0392]}, "method": {"name": "r²SCAN supercell at one k-point, searched from several starting structures in PBEsol, corrected for its size, and set against HSE06's band edges", "program": "VASP 6.6.1, with our DFT code for the band edges and the permittivity, and pydefect 0.10.1 for the correction", "known_error": "Twenty donors' levels were 0.15 eV from measured ones on average, but the seven deeper than 0.1 eV were 0.4 off and the worst 1.4; formation energies were 0.5 eV off for Schottky and Frenkel pairs, nearly all in halides, and a like calculation of neutral oxygen vacancies was 0.8 eV off."}, "notes": ["Charges from +1 to −1 were calculated, in a supercell of 80 atoms whose images lie 10.0 Å apart. There, at one mean-value k-point, away from Γ, VASP relaxed ten defect structures with PBEsol, and then, with r²SCAN, the best at each charge that the defect held. A relaxation stops, often at its first step in the second functional, once it is predicted to gain under 4 meV more in the first or 8 meV in the second, and that gain is counted. One that runs out of steps may have up to 50 meV left. The size correction (after Kumagai and Oba) uses a static permittivity of 10.8 to 11.0 by axis. Of three sites it is on the one that is lowest at a charge of +1, by 0.07 and 0.17 eV in PBEsol. Its other charges were started only there, and on another site its levels may differ. Of the six sites that O has, only three were calculated.", "F₂ and O₂ are taken as no richer than at 1000 K and 1 bar, and all else is at 0 K.", "The remaining notes are on the crystal's structure and ground state.", "The gap of an oxide of Zn, Cd, In or tetravalent Sn in r²SCAN is often half the real one."], "caution": "Some of these results are doubtful; see the notes after them.", "values": {"host_band_gap_eV": 2.66, "stable_charges": [1, 0], "transition_levels": [{"charges": "+1/0", "above_valence_band_eV": 2.63, "below_conduction_band_eV": 0.02, "kind": "shallow donor"}], "formation_energy_with_fermi_level_at_valence_band_top_eV": {"+1": -2.94, "0": -0.3}, "formation_energy_with_fermi_level_in_mid_gap_eV": -1.61, "growth_for_these_energies": {"favours_the_defect": "most", "chemical_potentials_from_elements_at_0_K_eV": {"F": -3.82, "O": -3.07}, "in_equilibrium_with": ["the phases into which the crystal would decompose, in its place", "solid InGaO₃ from the Materials Project", "solid InO from Alexandria", "solid InOF from the Materials Project"]}}, "structure": {"cell": {"a": 14.171, "b": 10.045, "c": 10.043, "beta": 134.84}, "sites": [["In", "4a", 0, 0, 0], ["In", "4e", 0, 0.2204, 0.25], ["In", "4e", 0, 0.7093, 0.25], ["In", "8f", 0.2148, 0.2512, 0.7178], ["In", "8f", 0.2446, 0.4973, 0.5299], ["Ga", "4b", 0, 0.5, 0], ["O", "8f", 0.0841, 0.3729, 0.4545], ["O", "8f", 0.098, 0.1341, 0.7419], ["O", "8f", 0.1269, 0.3665, 0.0392], ["O", "8f", 0.1336, 0.4155, 0.7617], ["O", "8f", 0.1346, 0.1396, 0.2293], ["O", "8f", 0.1398, 0.0983, 0.5065]], "relaxed_in": "r²SCAN", "starting_structure": "an ordered model of a disordered alloy, made by putting other elements into a structure from the Materials Project or the Crystallography Open Database and relaxing it with the learned potential PET-OMat"}, "ground_state": {"method": "r²SCAN", "program": "our DFT code", "energy_above_hull_meV_per_atom": 19, "magnetic_order": "none"}, "notes_on_the_results": {"notes": ["Its formation energy is below zero at every Fermi level, so either the crystal takes up this defect in bulk, or a competing phase that would limit it isn't listed.", "Aligned by the mean electrostatic potential, HSE06's valence-band top lies 0.73 eV below r²SCAN's, and its conduction-band bottom 0.22 eV above r²SCAN's, whose gap is 1.71 eV with the supercell's settings. Unless it is said below, a deep level stays put while those edges move, so its depth changes by that edge's shift.", "The level (+1/0) is shallow: no deeper state of its electron was found by a search that began in PBEsol, and a hydrogen-like model with a calculated band mass of 0.21 free-electron masses binds it by roughly 0.024 eV.", "At a charge of +1, it has 1 Ga at 2.23 Å, 3 In at 2.25 to 2.36 Å and 2 O at 2.64 to 2.68 Å, where O had 1 Ga at 2.05 Å, 3 In at 2.16 to 2.21 Å and 2 O at 2.69 Å.", "These energies put the crystal 19 meV per atom above its competing phases of other formulas, which is within the functional's error, so it is taken as level with them, which narrows the chemical potentials' range or fixes them.", "At a charge of −1 the extra electrons spread widely from each of the search's usual starting structures that settled in PBEsol, whose conduction band lies too low. So four distorted starting structures were relaxed again at a k-point where that band lies 1.59 eV higher. None gave a settled structure with those electrons localised in the gap. A DX centre isn't ruled out.", "Only the nearest neighbours are listed, so longer bonds may be left out. HSE06 often makes so wide a gap too narrow, by a few tenths of an eV or, in the widest, by over 2 eV, so levels may lie further from one edge or both than is given, and one just inside the true gap may be missed. The edges' error also passes into the formation energies of charged states, and of those with a shallow or localised carrier."]}, "run_times": {"this_property": ["Our DFT code, r²SCAN single point (40 atoms, 24 k-points): 13 s on 4 vCPUs (AMD EPYC).", "Our DFT code, HSE06 single point with band energies (40 atoms, 3×3×3 k-mesh, bands at 3 k-points): 5.2 min on 32 vCPUs (AMD EPYC).", "Our DFT code, r²SCAN single point with band energies (40 atoms, 32 k-points, bands at 4 k-points): 14 s on 16 vCPUs (AMD EPYC).", "Our DFT code, r²SCAN DFPT Γ-point phonons, permittivity and Born charges with their ground state (40 atoms, 3×3×3 k-mesh, further k-points of its own for the field's response): 6.8 min on 16 vCPUs (AMD EPYC).", "pydefect, finite-size charge corrections, 9 runs: 1 to 3 s each on 4 vCPUs (AMD EPYC), summing to 18 s.", "Its runs, timed or not, include those on the perfect crystal, and any on an element, but not those behind its hull of competing phases."]}}